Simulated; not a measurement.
{"material": "amorphous SiO₂/largely crystalline HfO₂ with an oxide layer of 50% Dy and 50% Sm", "family": "dipole layers between amorphous silica and largely crystalline hafnia", "design": {"dopant": "Dy", "codopant": "Sm", "share": 50}, "added_cations_1e14_per_cm2": {"Dy": 3.63, "Sm": 3.63}, "method": "Learned potentials made this structure. NEP89 quenched the two films, and PET-MAD relaxed them, and then, with every mass set to 25 u, melted the middle of the stack at 5000 K, held it at 3200 K for 4.5 ps, cooled it to 1400 K in 9 ps and then to 100 K, and relaxed it. r²SCAN in our DFT code at 500 eV (PAW, Γ point, dipole correction) then relaxed it for up to 12 steps, towards 0.12 eV/Å. Atoms tagged 0 stayed where the potentials put them, and those tagged 2 moved as one body. The undoped stacks' and crystalline oxides' values were calculated beforehand in our DFT code, with the same PAW files. A threshold shift is the vacuum step of a blank, which is the same stack with a layer of HfO₂, less this stack's. The learned potential is poor for open 4f shells, so it melted Y in place of Dy, and only the DFT relaxation tells the two apart. There Dy is trivalent, with its 4f electrons held in the core, so their levels are left out of the gap. The learned potential is poor for open 4f shells, so it melted Y in place of Sm, and only the DFT relaxation tells the two apart. There Sm is trivalent, with its 4f electrons held in the core, so their levels are left out of the gap.", "check_against_measurements": "This method missed its check: for six elements, differences between mean shifts were 0.32 V off, where 0.25 was allowed and predicting no change gives 0.44. That supports a large change's direction, and not its size. The other quantities are unchecked. Measured with Dy alone, in other stacks: about −0.25 V from a 1 nm cap, of which an unknown share reached the interface (Van Elshocht et al., Journal of Vacuum Science and Technology B 27, 209, 2009). No measured shift was compared for Sm.", "limits": "There is no silicon channel, gate metal or fixed charge, and the layer was put at the interface by hand. The potentials have no explicit long-range electrostatics. PET-MAD's energies favour large dipoles more than r²SCAN's do, so it probably exaggerates differences between layers. The slab's free faces can set its gap. The melt's height is fixed by an assumed volume for each oxide, which the added thickness mostly repeats.", "note": "This is one small glass. Its step scatters from glass to glass by 0.6 to 1.2 V, depending on the layer, so only the mean of many is a prediction. A state's shares are as our DFT code divides it among the atoms, and another division would give other shares.", "caution": "Some of these results are doubtful; see the notes after them.", "zero_of_the_shifts": "The blank only adds HfO₂ to HfO₂, which should shift nothing, yet its vacuum step lies 0.26 ± 0.05 V from that of the stack with no layer, for an unknown cause. So the zero of these shifts is unsure by about that much, and those from the blank were mostly more negative than the measured ones.", "threshold_shift_of_all_cells_V": {"mean": -0.524, "standard_error": 0.077, "cells": 128, "mean_from_the_stack_with_no_layer": -0.259}, "r2SCAN": {"vacuum_step_hafnia_less_silica_eV": -0.246, "slab_gap_eV": 4.351, "highest_filled_state_shares": {"O": 0.96, "Si": 0.0, "Hf": 0.04, "Dy": 0.0, "Sm": 0.0}, "lowest_empty_state_shares": {"O": 0.65, "Si": 0.16, "Hf": 0.08, "Dy": 0.08, "Sm": 0.02}, "threshold_shift_V": -1.274, "largest_force_left_eV_per_angstrom": 0.103, "dopants": {"Dy": {"effective_coordination_number": 5.45, "oxygen_bond_angstrom": 2.283, "share_of_its_oxygens_on_Si": 0.38, "share_of_its_oxygens_on_Hf": 0.71}, "Sm": {"effective_coordination_number": 5.92, "oxygen_bond_angstrom": 2.401, "share_of_its_oxygens_on_Si": 0.26, "share_of_its_oxygens_on_Hf": 0.7}}, "Si_O_Si_bridges": 43, "oxygens_on_one_Si": 10, "O_O_bonds": 0}, "structure_from_the_learned_potentials": {"cell_angstrom": [10.5, 10.5, 29.0], "elements": "O Si O Si O O O Si O O Si Si O O Si Si O Si O Si O O O O O O Si O O Si Si O Si O O O O O O O O O Si O Si Si Si Si O O O O O O O O Si Si O O O O Si Si O O Si O O O O Si O O Hf O Hf O O O O O O O Hf Hf O Hf O O O O O O O O O O O Hf O Hf O O O Hf Hf O Hf O Hf O O O O Hf O O O O O Hf Hf Hf O Hf O Hf O O O O O Hf Hf O Hf Hf Hf O Hf O Hf O O O Dy O Dy Sm O O Dy O O Sm Dy O O O Sm O Sm O", "tags": "10011010111001110001011000111001110010000001100101111000100010110011111012112111111111122212211122222221211122212221212122211111222121122221112211111111111111111111", "positions_angstrom": [[5.905, 1.476, 12.591], [8.084, 5.656, 6.458], [2.458, 1.23, 7.654], [1.79, 0.286, 11.96], [4.163, 6.042, 9.746], [4.621, 7.228, 5.363], [2.427, 2.951, 9.731], [8.967, 0.831, 7.042], [3.942, 7.129, 12.126], [5.61, 8.046, 10.208], [2.954, 2.915, 11.263], [7.81, 8.662, 6.659], [7.625, 8.585, 8.292], [8.456, 7.353, 10.374], [2.32, 7.579, 12.046], [6.501, 9.114, 9.388], [8.011, 5.58, 8.086], [2.859, 3.557, 5.625], [8.404, 7.239, 6.131], [8.524, 8.761, 11.199], [5.014, 1.647, 7.101], [1.469, 6.715, 13.113], [2.963, 1.401, 11.917], [6.356, 9.006, 6.027], [0.539, 3.223, 7.822], [4.599, 8.04, 7.826], [5.877, 2.462, 11.27], [8.716, 4.944, 10.404], [8.183, 5.38, 12.999], [5.016, 5.669, 5.777], [3.93, 6.607, 8.252], [7.334, 9.728, 10.644], [1.244, 7.392, 9.079], [6.159, 5.835, 11.589], [9.648, 1.973, 6.094], [4.716, 5.544, 7.355], [1.12, 0.605, 10.489], [10.43, 6.488, 8.81], [6.643, 5.344, 5.693], [5.637, 10.237, 8.616], [2.336, 6.854, 8.01], [2.965, 3.714, 7.236], [6.07, 1.26, 8.248], [7.136, 3.401, 11.564], [4.991, 6.755, 10.919], [10.417, 3.417, 6.304], [4.815, 8.59, 6.297], [1.38, 1.32, 14.882], [9.85, 0.458, 8.337], [9.826, 9.553, 10.732], [8.635, 8.6, 12.793], [2.106, 3.95, 12.135], [1.769, 7.167, 10.582], [3.967, 4.629, 5.03], [7.546, 1.38, 7.6], [0.984, 8.976, 8.902], [6.17, 1.942, 14.163], [3.644, 0.997, 6.512], [3.87, 9.921, 6.082], [9.304, 4.615, 6.073], [4.518, 3.342, 11.322], [1.226, 3.705, 5.321], [8.923, 6.145, 9.345], [7.623, 4.921, 11.605], [8.76, 9.914, 6.254], [3.258, 1.998, 5.265], [0.164, 10.208, 9.525], [7.713, 1.515, 14.604], [6.0, 1.964, 9.719], [2.236, 9.221, 12.139], [2.115, 0.142, 15.716], [2.073, 2.758, 8.189], [4.156, 10.156, 19.952], [3.211, 9.154, 22.148], [7.484, 5.834, 16.834], [9.417, 5.594, 17.955], [1.458, 8.04, 22.434], [1.463, 7.886, 20.305], [1.597, 2.721, 20.278], [8.69, 10.332, 16.592], [4.148, 1.366, 17.904], [0.283, 5.014, 14.937], [4.54, 2.806, 20.185], [9.921, 2.608, 18.095], [8.592, 1.954, 16.482], [2.963, 4.551, 19.651], [7.032, 2.255, 17.904], [10.209, 0.127, 23.536], [8.458, 4.224, 23.963], [4.957, 4.224, 23.97], [1.325, 0.351, 19.122], [8.46, 1.418, 23.912], [1.461, 9.478, 23.96], [5.206, 7.754, 20.374], [10.299, 8.519, 15.082], [8.593, 5.401, 20.276], [10.208, 9.154, 22.147], [8.457, 9.476, 23.962], [4.958, 6.667, 23.913], [3.21, 5.374, 23.539], [10.206, 1.377, 21.952], [3.211, 0.123, 23.539], [1.456, 6.668, 23.905], [8.503, 2.607, 20.355], [1.455, 1.42, 23.909], [3.372, 8.251, 19.703], [10.266, 1.392, 19.777], [3.757, 6.266, 18.892], [6.709, 0.125, 23.539], [3.211, 3.904, 22.148], [8.457, 2.789, 22.437], [8.234, 3.948, 16.501], [6.705, 3.905, 22.149], [3.21, 1.377, 21.957], [4.959, 9.475, 23.966], [1.974, 4.713, 13.959], [6.703, 6.628, 21.957], [4.685, 7.95, 15.676], [6.706, 9.156, 22.147], [1.755, 6.626, 16.671], [10.208, 6.626, 21.952], [8.457, 8.04, 22.436], [6.707, 5.373, 23.541], [3.762, 6.595, 16.731], [5.538, 5.361, 16.428], [10.183, 6.735, 19.725], [2.084, 2.779, 14.795], [8.246, 9.2, 18.224], [1.461, 4.226, 23.962], [3.21, 6.628, 21.955], [4.962, 1.418, 23.915], [3.202, 8.604, 17.748], [8.46, 6.665, 23.906], [3.098, 1.273, 19.639], [6.858, 6.579, 19.901], [10.21, 3.902, 22.147], [4.959, 8.037, 22.438], [1.46, 2.788, 22.435], [10.21, 5.374, 23.536], [8.669, 0.181, 19.491], [8.358, 3.921, 18.892], [8.4, 7.946, 20.266], [4.958, 2.787, 22.439], [6.707, 1.379, 21.955], [10.074, 8.2, 18.244], [2.987, 3.974, 17.774], [9.632, 6.715, 14.006], [0.905, 0.643, 13.327], [0.759, 4.691, 17.121], [6.353, 1.002, 19.596], [7.188, 7.414, 18.046], [7.639, 6.697, 15.121], [9.276, 10.184, 14.342], [1.128, 5.264, 19.389], [5.867, 3.522, 14.447], [1.096, 8.805, 16.81], [4.628, 10.012, 16.633], [3.567, 5.434, 14.846], [5.236, 1.234, 15.309], [10.332, 1.524, 15.406], [5.763, 5.73, 14.196], [6.338, 9.938, 18.096], [4.985, 3.068, 16.792], [6.612, 4.91, 18.729]]}, "structure_after_r2SCAN": {"cell_angstrom": [10.5, 10.5, 29.0], "elements": "O Si O Si O O O Si O O Si Si O O Si Si O Si O Si O O O O O O Si O O Si Si O Si O O O O O O O O O Si O Si Si Si Si O O O O O O O O Si Si O O O O Si Si O O Si O O O O Si O O Hf O Hf O O O O O O O Hf Hf O Hf O O O O O O O O O O O Hf O Hf O O O Hf Hf O Hf O Hf O O O O Hf O O O O O Hf Hf Hf O Hf O Hf O O O O O Hf Hf O Hf Hf Hf O Hf O Hf O O O Dy O Dy Sm O O Dy O O Sm Dy O O O Sm O Sm O", "tags": "10011010111001110001011000111001110010000001100101111000100010110011111012112111111111122212211122222221211122212221212122211111222121122221112211111111111111111111", "positions_angstrom": [[5.915, 1.504, 12.475], [8.084, 5.656, 6.458], [2.458, 1.23, 7.654], [1.869, 0.317, 11.897], [4.173, 6.039, 9.734], [4.621, 7.228, 5.363], [2.449, 2.966, 9.708], [8.967, 0.831, 7.042], [3.997, 7.127, 12.108], [5.613, 8.066, 10.19], [2.996, 2.956, 11.229], [7.81, 8.662, 6.659], [7.625, 8.585, 8.292], [8.47, 7.381, 10.334], [2.372, 7.613, 12.025], [6.511, 9.127, 9.384], [8.011, 5.58, 8.086], [2.859, 3.557, 5.625], [8.404, 7.239, 6.131], [8.535, 8.782, 11.169], [5.014, 1.647, 7.101], [1.526, 6.763, 13.092], [3.043, 1.429, 11.843], [6.356, 9.006, 6.027], [0.539, 3.223, 7.822], [4.599, 8.04, 7.826], [5.891, 2.527, 11.207], [8.771, 4.96, 10.402], [8.219, 5.448, 12.971], [5.016, 5.669, 5.777], [3.93, 6.607, 8.252], [7.351, 9.756, 10.616], [1.246, 7.393, 9.08], [6.215, 5.854, 11.5], [9.648, 1.973, 6.094], [4.716, 5.544, 7.355], [1.172, 0.617, 10.437], [10.43, 6.488, 8.81], [6.643, 5.344, 5.693], [5.637, 10.237, 8.616], [2.336, 6.854, 8.01], [2.965, 3.714, 7.236], [6.07, 1.26, 8.248], [7.176, 3.427, 11.501], [5.026, 6.755, 10.879], [10.417, 3.417, 6.304], [4.815, 8.59, 6.297], [1.443, 1.353, 14.78], [9.85, 0.458, 8.337], [9.843, 9.593, 10.74], [8.603, 8.604, 12.751], [2.109, 3.977, 12.067], [1.809, 7.184, 10.569], [3.967, 4.629, 5.03], [7.546, 1.38, 7.6], [0.984, 8.976, 8.902], [6.208, 2.05, 14.015], [3.644, 0.997, 6.512], [3.87, 9.921, 6.082], [9.304, 4.615, 6.073], [4.545, 3.429, 11.256], [1.226, 3.705, 5.321], [8.931, 6.15, 9.341], [7.669, 4.94, 11.6], [8.76, 9.914, 6.254], [3.258, 1.998, 5.265], [0.182, 10.22, 9.52], [7.768, 1.666, 14.416], [5.994, 2.013, 9.669], [2.332, 9.256, 12.076], [2.279, 0.212, 15.556], [2.073, 2.758, 8.189], [4.039, 10.232, 19.771], [3.135, 9.232, 21.96], [7.488, 5.894, 16.695], [9.384, 5.648, 17.808], [1.383, 8.118, 22.246], [1.394, 7.986, 20.094], [1.497, 2.747, 20.097], [8.618, 10.382, 16.358], [4.139, 1.384, 17.728], [0.267, 5.039, 14.844], [4.418, 2.912, 19.982], [9.89, 2.699, 17.934], [8.583, 2.042, 16.328], [2.907, 4.606, 19.529], [7.031, 2.315, 17.686], [10.134, 0.205, 23.348], [8.382, 4.302, 23.775], [4.881, 4.302, 23.782], [1.245, 0.416, 18.814], [8.385, 1.496, 23.724], [1.385, 9.556, 23.772], [5.156, 7.85, 20.186], [10.369, 8.649, 14.91], [8.522, 5.461, 20.116], [10.132, 9.232, 21.959], [8.382, 9.554, 23.774], [4.883, 6.745, 23.725], [3.134, 5.452, 23.351], [10.13, 1.455, 21.764], [3.135, 0.201, 23.351], [1.38, 6.746, 23.717], [8.446, 2.643, 20.169], [1.379, 1.498, 23.721], [3.328, 8.314, 19.537], [10.206, 1.454, 19.593], [3.717, 6.299, 18.758], [6.633, 0.203, 23.351], [3.136, 3.982, 21.96], [8.381, 2.866, 22.249], [8.219, 4.022, 16.302], [6.629, 3.983, 21.961], [3.135, 1.455, 21.769], [4.884, 9.553, 23.778], [1.947, 4.733, 13.892], [6.628, 6.706, 21.769], [4.642, 7.925, 15.395], [6.631, 9.234, 21.959], [1.708, 6.693, 16.588], [10.133, 6.704, 21.764], [8.382, 8.118, 22.248], [6.632, 5.451, 23.353], [3.708, 6.671, 16.614], [5.533, 5.497, 16.309], [10.112, 6.802, 19.56], [2.132, 2.818, 14.71], [8.17, 9.262, 17.995], [1.386, 4.304, 23.774], [3.134, 6.705, 21.767], [4.886, 1.496, 23.727], [3.272, 8.628, 17.563], [8.384, 6.743, 23.718], [3.008, 1.345, 19.407], [6.786, 6.639, 19.729], [10.134, 3.98, 21.959], [4.883, 8.115, 22.25], [1.385, 2.866, 22.247], [10.134, 5.452, 23.348], [8.641, 0.234, 19.245], [8.309, 3.985, 18.741], [8.316, 8.01, 20.096], [4.882, 2.865, 22.251], [6.632, 1.457, 21.767], [9.952, 8.229, 18.064], [2.868, 3.995, 17.662], [9.662, 6.797, 13.982], [0.967, 0.695, 13.231], [0.733, 4.725, 17.031], [6.253, 1.052, 19.397], [7.133, 7.46, 17.888], [7.689, 6.878, 15.055], [9.278, 10.278, 14.2], [1.07, 5.335, 19.278], [5.837, 3.62, 14.257], [1.082, 8.963, 16.76], [4.59, 10.068, 16.368], [3.511, 5.392, 14.846], [5.288, 1.285, 15.124], [10.408, 1.5, 15.34], [5.692, 6.02, 14.079], [6.254, 9.949, 17.848], [4.884, 3.186, 16.548], [6.56, 4.949, 18.572]]}, "notes_on_the_results": {"known_limit": "Where our DFT code holds a lanthanide's 4f shell in the core, it uses pslibrary's PAW files with an added f projector. That projector was set by agreement with VASP, so a repeat in VASP isn't wholly independent. "}, "run_times": ["melt and quench of 2 cells with the learned potential PET-MAD, 64 runs (164 atoms): 3,714 to 6,602 s each on 4 vCPUs (AMD EPYC).", "r²SCAN relaxation in our DFT code, 128 runs (164 atoms): 125 to 1,239 s each on 16 vCPUs (AMD EPYC, Intel Xeon).", "HSE06 single point in our DFT code, 4 runs (164 atoms): 522 to 854 s each on 16 vCPUs (AMD EPYC, Intel Xeon)."]}